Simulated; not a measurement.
{"formula": "SrFe2P2", "space_group": "I4/mmm", "property": "magnetic moments under pressure", "method": {"name": "r²SCAN, from cells of slightly less and more volume with the shape and atoms relaxed, at 0 K", "program": "dft", "known_error": "In our tests of r²SCAN on three strongly magnetic metals, the net moment's fall with pressure was within 12% of the measured one in two of them, but three times too small in YFe₂, and in 29 crystals whose d ln m/d ln V was 1 or more, another meta-GGA found no magnetic order in half, and typically differed by a factor of two in the rest."}, "notes": ["The remaining notes are on the crystal's structure and ground state.", "In square sheets of Fe in tetrahedra, r²SCAN gives moments that are too large, and often a gap. Real crystals with such sheets are mostly metals, with smaller moments or, as in FeSe and LiFeAs, no magnetic order.", "r²SCAN can give a metal moments that are too large, or that the real one lacks, and can choose the wrong order."], "caution": "The crystal's structure or ground state is in some doubt; see the notes after the results.", "values": {"log_moment_slope_with_log_volume": 1.28, "hydrostatic_bulk_modulus_GPa": 60.4}, "structure": {"cell": {"a": 3.846, "c": 11.981}, "sites": [["Sr", "2a", 0, 0, 0], ["Fe", "4d", 0, 0.5, 0.25], ["P", "4e", 0, 0, 0.3536]], "relaxed_in": "r²SCAN", "starting_structure": "a calculated one from the Materials Project"}, "ground_state": {"method": "r²SCAN", "program": "dft", "energy_above_hull_meV_per_atom": 0, "magnetic_order": "antiferromagnetic"}, "notes_on_the_results": {"notes": ["With 2% less and more volume (steps of 0.02 in ln V), and the shape and atoms relaxed, in the same magnetic order, the pressure changes by +1.24 and −1.17 GPa, which is a bulk modulus of 60.4 GPa. Each 1% of volume changes a by 0.25% and c by 0.51%.", "The integral of the spin density's size, which is 1.13 μB per atom, changes by −2.67% when squeezed and by +2.43% when stretched, so d ln m/d ln V is 1.28.", "The remaining notes are on the crystal's structure and ground state.", "In its magnetic order, a distortion strains the crystal by up to 1.6%, which is averaged out in the structure that is given."]}, "run_times": {"this_property": ["r²SCAN relaxation in a fixed cell, 6 runs (10 atoms, 504 k-points, spin-polarised): from 23 s (1 step) to 1.9 min (3 steps) on 16 vCPUs, summing to 6.2 min."]}}